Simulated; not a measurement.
{"formula": "Ag2PdSnF8", "space_group": "P-1", "property": "surface energy and band edges", "of": {"face": "(1 0 0)", "termination": "Ag, with F at 1.04 Å beneath it as cut"}, "method": {"name": "r²SCAN on a slab", "program": "dft"}, "notes": ["The cut isn't flat, but goes round some atoms.", "The slab is bare and stoichiometric. A learned potential (PET-OMat) chose its cut and starting positions, from which r²SCAN relaxed it, with its middle held.", "The values leave out spin–orbit coupling.", "The remaining notes are on the crystal's structure and ground state.", "r²SCAN puts Cu's and Ag's filled d levels too high, so such a compound's gap is typically 1 to 2 eV too narrow, and can close."], "caution": "Some of these results are doubtful; see the notes after them.", "values": {"surface_energy_J_per_m2": null, "ionisation_energy_eV": null, "electron_affinity_eV": null}, "structure": {"cell": {"a": 4.857, "b": 5.251, "c": 7.202, "alpha": 84.71, "beta": 87.82, "gamma": 85.19}, "sites": [["Ag", "2i", 0.4342, 0.5109, 0.7518], ["Pd", "1a", 0, 0, 0], ["Sn", "1b", 0, 0, 0.5], ["F", "2i", 0.1357, 0.1256, 0.7376], ["F", "2i", 0.1197, 0.2972, 0.3445], ["F", "2i", 0.3076, 0.7352, 1.0121], ["F", "2i", 0.3519, 0.7965, 0.461]], "relaxed_in": "r²SCAN", "starting_structure": "a calculated one from the Alexandria database", "slab": {"atoms": 36, "thickness_A": 14.5, "surface_cell": {"a": 5.25, "b": 7.2, "gamma": 84.7}}}, "ground_state": {"method": "r²SCAN", "program": "dft", "energy_above_hull_meV_per_atom": 48, "magnetic_order": "none"}, "notes_on_the_results": {"notes": ["More than 3.5 Å below the face, neighbouring atoms move 0.9 Å against each other as the slab relaxes, so it may no longer be a piece of this crystal. So its figures are unreliable, and none is given as a value.", "The cut breaks 15.9 Ag–F (2.34 to 2.60 Å) bonds per nm², besides 5.3 Ag–F (2.88 Å) contacts, for the two new faces together."], "on_the_method": {"known_error": "None applies, since it gives no value."}}, "run_times": {"this_property": ["The learned potential PET-OMat, first guess at the structure, which DFT may not use (12 atoms): 9 s on 4 vCPUs (Intel Xeon).", "The learned potential PET-OMat, screening and relaxations of candidate slabs, 3 runs (at most 128 atoms): from 2.1 min (1 face) to 7.7 min (16 faces) on 16 vCPUs (Intel Xeon), summing to 12 min.", "r²SCAN relaxation in a fixed cell, 7 runs (cell with vacuum): from 23 s (48 atoms, 12 k-points, 3 steps) to 63 s (36 atoms, 12 k-points, 14 steps) on 16 vCPUs (AMD EPYC), summing to 4.7 min.", "r²SCAN single point, 7 runs (cell with vacuum): from 10 s (36 atoms, 15 k-points) to 23 s (60 atoms, 9 k-points) on 16 vCPUs (AMD EPYC), summing to 2.0 min.", "r²SCAN single point, 6 runs: from 11 s (12 atoms, 63 k-points) to 25 s (36 atoms, 6 k-points, cell with vacuum) on 4 vCPUs (AMD EPYC), summing to 1.8 min.", "r²SCAN single point with band energies, 3 runs (cell with vacuum): from 38 s (48 atoms, 15 k-points, bands at 29 k-points) to 51 s (60 atoms, 12 k-points, bands at 29 k-points) on 16 vCPUs (AMD EPYC), summing to 2.2 min.", "r²SCAN single point with band energies, 2 runs (12 atoms, bands at 1 k-point): 11 s (48 k-points) and 15 s (90 k-points) on 4 vCPUs (AMD EPYC).", "HSE06 single point with band energies (12 atoms, 90 k-points, bands at 4 k-points): 34 s on 16 vCPUs (AMD EPYC).", "HSE06 single point, 3 runs (36 atoms, cell with vacuum): from 36 s to 56 s (both of those: 6 k-points) on 16 vCPUs, summing to 2.4 min.", "Together these used 6.6 vCPU-hours.", "These runs were for 4 cuts of its faces together."]}}